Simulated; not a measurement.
{"formula": "Cu2BeSiS4", "space_group": "I-42m", "property": "band gap", "method": {"name": "HSE06, without phonons or spin–orbit coupling, but for the values that name the coupling", "program": "dft", "known_error": "In our tests on 80 compounds of Cu or Ag, HSE06 missed the measured gap by 0.35 eV on average, and was usually too narrow."}, "notes": ["Coordinates of k are in the reciprocal axes of the conventional cell."], "caution": "The crystal's structure or ground state is in some doubt; see the notes after the results.", "structure": {"cell": {"a": 5.006, "c": 10.598}, "sites": [["Cu", "4d", 0, 0.5, 0.25], ["Be", "2a", 0, 0, 0], ["Si", "2b", 0, 0, 0.5], ["S", "8i", 0.2493, 0.2493, 0.1158]], "relaxed_in": "r²SCAN", "starting_structure": "a calculated one, made by putting other elements into a structure from the Materials Project or the Crystallography Open Database and relaxing it with the learned potential PET-OMat"}, "values": {"band_gap_eV": 2.71, "gap_type": "indirect", "valence_top_at": "Γ", "conduction_bottom_at": "zone-boundary point k = (0, 0, 1)", "least_direct_gap_eV": 2.84, "least_direct_gap_at": "Γ", "band_gap_with_spin_orbit_eV": 2.69}, "ground_state": {"method": "r²SCAN", "program": "dft", "energy_above_hull_meV_per_atom": 35, "band_gap_eV": 1.86, "magnetic_order": "none"}, "notes_on_the_results": {"notes": ["The gap with spin–orbit coupling is HSE06's, less the 0.02 eV that the coupling takes from the gap in r²SCAN on this structure.", "The remaining notes are on the crystal's structure and ground state.", "The crystal lies 35 meV per atom above another structure of this formula, one from our own calculations in space group I-4."]}, "run_times": {"this_property": ["HSE06 single point with band energies (8 atoms, 75 k-points, bands at 4 k-points): 21 s on 16 vCPUs (AMD EPYC).", "r²SCAN+SOC single point with band energies (8 atoms, 75 k-points, with a search for the band edges over many further k-points): 38 s on 16 vCPUs (AMD EPYC).", "Together these used 16 vCPU-minutes.", "Of these, the runs added for a study of the band edges with spin–orbit coupling (methods run: r²SCAN+SOC) used 10 vCPU-minutes.", "A calculation may also rest on runs that weren't added for it."]}}